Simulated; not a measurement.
{"material": "amorphous SiO₂/largely crystalline HfO₂ with an oxide layer of 50% P and 50% Yb, at 3.6×10¹⁴ cations/cm²", "family": "thinner and thicker dipole layers between amorphous silica and largely crystalline hafnia", "design": {"dopant": "P", "codopant": "Yb", "share": 50, "cations": 4}, "added_cations_1e14_per_cm2": {"P": 1.81, "Yb": 1.81}, "method": "Learned potentials made this structure. NEP89 quenched the two films, and PET-MAD relaxed them, and then, with every mass set to 25 u, melted the middle of the stack at 5000 K, held it at 3200 K for 4.5 ps, cooled it to 1400 K in 9 ps and then to 100 K, and relaxed it. r²SCAN in VASP at 420 eV (PAW, Γ point, dipole correction) then relaxed it for up to 12 steps, towards 0.12 eV/Å. Atoms tagged 0 stayed where the potentials put them, and those tagged 2 moved as one body. A threshold shift is the vacuum step of a blank, which is the same stack with a layer of HfO₂, less this stack's. The learned potential is poor for open 4f shells, so it melted Lu in place of Yb, and only the DFT relaxation tells the two apart. There Yb is trivalent, with its 4f electrons held in the core, so their levels are left out of the gap. In trials with P alone, at eight cations a cell, no chain of bonds joined the silica to the hafnia in 3 of 16 cells. The shift of such a cell is that of two separate faces with the oxide between them, and not of a bonded gate stack. Our DFT code has no PAW file of Eu, Gd or Yb with 4f in the core, so VASP calculated these cells. The undoped ones are our DFT code's. The blank's layer has as many cations as this one. What HSE06 adds to the blank is taken from a blank with eight. No cell was tested for whether bonds still join the silica to the hafnia.", "check_against_measurements": "At this dose the method failed its check. With La, Al and Y, mean shifts from the blank were 0.165 V off, where predicting no shift gives 0.166, though the three came out in the measured order. From the stack with no layer, which wasn't the check's zero, they were 0.05 V off. The measured values were interpolated or scaled from other doses, and the other elements and quantities are unchecked at this one. No measured shift was compared for P. No measured shift was compared for Yb.", "limits": "There is no silicon channel, gate metal or fixed charge, and the layer was put at the interface by hand. The potentials have no explicit long-range electrostatics. PET-MAD's energies favour large dipoles more than r²SCAN's do, so it probably exaggerates differences between layers. The slab's free faces can set its gap. The melt's height is fixed by an assumed volume for each oxide, which the added thickness mostly repeats.", "note": "This is one small glass. Its step scatters from glass to glass by 0.6 to 1.2 V, depending on the layer, so only the mean of many is a prediction. A state's shares are of its weight inside VASP's PAW spheres, and another division would give other shares.", "zero_of_the_shifts": "The blank only adds HfO₂ to HfO₂, which should shift nothing, yet its vacuum step lies 0.21 ± 0.05 V from that of the stack with no layer, for an unknown cause. So the zero of these shifts is unsure by about that much, and those from the blank were mostly more negative than the measured ones. This layer's mean shift is negative from the blank and positive from the stack with no layer, so the calculation doesn't show which way it moves a threshold.", "threshold_shift_of_all_cells_V": {"mean": -0.205, "standard_error": 0.078, "cells": 126, "mean_from_the_stack_with_no_layer": 0.014}, "r2SCAN": {"vacuum_step_hafnia_less_silica_eV": -4.021, "slab_gap_eV": 2.044, "highest_filled_state_shares": {"Si": 0.01, "O": 0.95, "Hf": 0.0, "P": 0.0, "Yb": 0.04}, "lowest_empty_state_shares": {"Si": 0.0, "O": 0.16, "Hf": 0.84, "P": 0.0, "Yb": 0.0}, "threshold_shift_V": 2.158, "largest_force_left_eV_per_angstrom": 0.184, "dopants": {"P": {"effective_coordination_number": 3.92, "oxygen_bond_angstrom": 1.533, "share_of_its_oxygens_on_Si": 0.0, "share_of_its_oxygens_on_Hf": 0.75}, "Yb": {"effective_coordination_number": 3.92, "oxygen_bond_angstrom": 2.097, "share_of_its_oxygens_on_Si": 0.43, "share_of_its_oxygens_on_Hf": 0.29}}, "Si_O_Si_bridges": 46, "oxygens_on_one_Si": 4, "O_O_bonds": 0}, "structure_from_the_learned_potentials": {"cell_angstrom": [10.5, 10.5, 28.0], "elements": "Si O Si O O O O O O Si O O O O Si Si O Si O Si O O O O Si O Si Si O O Si O O Si Si Si O O O Si O Si O O O Si Si Si Si O O O O O O O O O O O Si Si O O Si O O Si O O O O Hf O O O O O O O O O O O Hf Hf Hf O Hf O O O O O Hf Hf O O Hf O Hf O O O Hf O O O O Hf Hf O O Hf O O O O Hf Hf O O Hf Hf O O Hf O O Hf O O O Hf Hf O O O Hf O Hf O Hf O O P O Yb O O O O O O P Yb", "tags": "111010101100101011100001100001100000100110101101111001101110001000011100111121222112111212221112212122221211222122212111211211122111122112212222111111111111", "positions_angstrom": [[4.56, 9.928, 11.548], [10.454, 0.748, 10.198], [2.066, 8.646, 12.642], [9.895, 1.526, 6.12], [5.681, 3.358, 12.399], [2.95, 8.216, 5.398], [3.576, 9.25, 12.628], [3.954, 6.67, 8.823], [8.039, 4.578, 12.909], [10.415, 0.376, 11.795], [7.539, 0.433, 5.351], [5.524, 9.154, 5.323], [10.041, 6.227, 11.267], [8.316, 4.594, 7.763], [7.639, 9.59, 11.368], [4.426, 3.384, 8.646], [3.034, 2.893, 12.572], [7.229, 4.628, 8.949], [1.601, 2.648, 10.506], [0.412, 2.685, 6.663], [1.203, 8.597, 7.309], [1.874, 0.763, 8.287], [1.94, 2.366, 6.246], [7.526, 6.165, 9.346], [6.875, 6.975, 10.554], [10.326, 4.081, 6.098], [7.068, 9.426, 5.793], [8.041, 10.284, 8.393], [0.317, 2.795, 8.292], [3.965, 9.344, 10.122], [1.442, 2.922, 12.146], [9.375, 7.399, 7.343], [2.1, 6.208, 6.892], [9.219, 7.242, 5.726], [4.06, 9.236, 6.052], [2.875, 1.327, 7.097], [0.438, 1.674, 12.614], [3.12, 4.274, 8.317], [8.546, 5.795, 5.401], [6.86, 4.374, 11.863], [6.134, 9.685, 11.962], [1.636, 7.568, 6.119], [7.894, 7.982, 11.353], [5.764, 4.244, 8.292], [7.357, 3.816, 10.362], [4.392, 2.614, 11.734], [8.265, 1.59, 6.228], [4.483, 8.212, 9.055], [0.736, 6.921, 10.519], [4.404, 3.123, 10.21], [7.61, 10.258, 9.908], [0.289, 7.352, 5.193], [3.415, 0.221, 6.054], [6.206, 5.883, 11.548], [1.894, 7.435, 11.567], [9.588, 9.929, 8.057], [5.916, 7.976, 9.732], [4.474, 1.016, 11.598], [8.874, 10.319, 12.179], [7.849, 1.303, 7.807], [10.303, 8.498, 8.107], [2.657, 5.803, 8.367], [1.478, 5.961, 9.441], [7.112, 9.356, 7.425], [8.732, 4.411, 6.22], [4.313, 8.902, 7.604], [8.168, 8.371, 5.192], [0.957, 1.719, 9.338], [0.948, 9.714, 12.16], [0.105, 8.159, 9.644], [4.19, 2.051, 7.743], [7.878, 3.098, 5.727], [3.141, 9.761, 17.545], [4.794, 3.139, 18.66], [10.462, 8.176, 17.967], [7.619, 0.363, 19.214], [0.765, 4.207, 22.807], [0.849, 2.862, 15.862], [4.266, 4.208, 22.808], [0.766, 9.456, 22.808], [9.518, 1.798, 20.798], [4.704, 0.16, 19.04], [2.739, 1.412, 17.82], [7.766, 9.455, 22.807], [9.307, 9.836, 18.242], [6.026, 4.845, 18.529], [6.034, 8.704, 18.965], [4.268, 9.456, 22.808], [2.664, 6.693, 18.602], [6.017, 9.773, 20.988], [6.015, 1.8, 20.798], [9.518, 9.773, 20.987], [1.517, 10.118, 16.343], [8.046, 8.33, 18.986], [0.778, 4.518, 16.874], [2.516, 8.306, 22.378], [4.263, 7.016, 22.745], [2.619, 4.71, 17.708], [9.517, 3.056, 22.38], [9.395, 9.609, 16.226], [4.267, 5.641, 21.278], [7.769, 4.206, 22.808], [7.769, 7.014, 22.748], [4.268, 1.766, 22.755], [0.601, 8.18, 15.697], [2.516, 4.525, 20.989], [7.303, 3.186, 18.794], [6.509, 4.988, 16.555], [9.518, 4.52, 20.985], [6.017, 3.056, 22.381], [9.518, 8.305, 22.379], [9.325, 1.5, 17.57], [0.767, 7.014, 22.752], [4.268, 0.394, 21.282], [2.511, 7.052, 20.794], [4.299, 5.645, 19.263], [0.768, 1.765, 22.754], [2.41, 7.872, 17.044], [9.362, 6.663, 18.568], [0.815, 1.318, 17.05], [2.518, 1.803, 20.8], [6.566, 10.264, 14.715], [9.274, 2.931, 18.902], [2.517, 3.058, 22.382], [0.525, 0.185, 19.036], [4.008, 8.324, 18.858], [2.815, 3.041, 18.926], [6.018, 4.523, 20.99], [6.018, 7.049, 20.796], [6.1, 1.566, 18.546], [7.672, 5.688, 19.281], [0.801, 5.947, 19.166], [9.483, 4.62, 17.811], [7.768, 0.391, 21.28], [0.766, 5.643, 21.278], [0.816, 2.989, 18.624], [0.583, 6.153, 15.924], [7.767, 1.764, 22.75], [0.768, 0.393, 21.281], [1.82, 8.243, 14.172], [7.769, 5.64, 21.278], [9.52, 7.048, 20.796], [6.017, 8.306, 22.378], [2.518, 9.777, 20.991], [5.95, 6.964, 17.72], [5.861, 10.463, 16.01], [8.255, 6.885, 16.7], [9.828, 5.604, 13.152], [0.822, 4.228, 12.782], [5.979, 1.406, 16.549], [6.376, 7.204, 15.179], [9.675, 7.623, 14.265], [6.528, 9.554, 17.12], [4.373, 10.054, 16.034], [6.773, 6.508, 16.442], [8.03, 8.639, 14.928]]}, "structure_after_r2SCAN": {"cell_angstrom": [10.5, 10.5, 28.0], "elements": "Si O Si O O O O O O Si O O O O Si Si O Si O Si O O O O Si O Si Si O O Si O O Si Si Si O O O Si O Si O O O Si Si Si Si O O O O O O O O O O O Si Si O O Si O O Si O O O O Hf O O O O O O O O O O O Hf Hf Hf O Hf O O O O O Hf Hf O O Hf O Hf O O O Hf O O O O Hf Hf O O Hf O O O O Hf Hf O O Hf Hf O O Hf O O Hf O O O Hf Hf O O O Hf O Hf O Hf O O P O Yb O O O O O O P Yb", "tags": "111010101100101011100001100001100000100110101101111001101110001000011100111121222112111212221112212122221211222122212111211211122111122112212222111111111111", "positions_angstrom": [[4.429, 9.852, 11.555], [10.462, 0.665, 10.196], [1.97, 8.451, 12.625], [9.895, 1.526, 6.12], [5.658, 3.198, 12.385], [2.95, 8.216, 5.398], [3.465, 9.127, 12.65], [3.954, 6.67, 8.823], [7.947, 4.402, 12.909], [10.383, 0.244, 11.777], [7.539, 0.433, 5.351], [5.524, 9.154, 5.323], [9.975, 6.079, 11.171], [8.316, 4.594, 7.763], [7.547, 9.565, 11.376], [4.426, 3.384, 8.646], [3.03, 2.824, 12.608], [7.231, 4.611, 8.941], [1.597, 2.569, 10.516], [0.412, 2.685, 6.663], [1.203, 8.597, 7.309], [1.874, 0.763, 8.287], [1.94, 2.366, 6.246], [7.509, 6.139, 9.419], [6.792, 6.906, 10.616], [10.326, 4.081, 6.098], [7.068, 9.426, 5.793], [8.041, 10.284, 8.393], [0.317, 2.795, 8.292], [3.879, 9.274, 10.126], [1.456, 2.762, 12.15], [9.375, 7.399, 7.343], [2.1, 6.208, 6.892], [9.219, 7.242, 5.726], [4.06, 9.236, 6.052], [2.875, 1.327, 7.097], [0.479, 1.502, 12.608], [3.12, 4.274, 8.317], [8.546, 5.795, 5.401], [6.79, 4.244, 11.829], [6.031, 9.718, 11.917], [1.636, 7.568, 6.119], [7.717, 7.925, 11.572], [5.764, 4.244, 8.292], [7.335, 3.75, 10.338], [4.341, 2.526, 11.708], [8.265, 1.59, 6.228], [4.468, 8.199, 9.044], [0.661, 6.834, 10.455], [4.39, 3.082, 10.208], [7.602, 10.151, 9.9], [0.289, 7.352, 5.193], [3.415, 0.221, 6.054], [6.13, 5.769, 11.573], [1.845, 7.312, 11.489], [9.588, 9.929, 8.057], [5.88, 7.948, 9.795], [4.284, 0.931, 11.584], [8.81, 10.271, 12.166], [7.849, 1.303, 7.807], [10.303, 8.498, 8.107], [2.657, 5.803, 8.367], [1.432, 5.914, 9.384], [7.112, 9.356, 7.425], [8.732, 4.411, 6.22], [4.313, 8.902, 7.604], [8.168, 8.371, 5.192], [0.934, 1.682, 9.322], [0.815, 9.522, 12.23], [0.049, 8.125, 9.652], [4.19, 2.051, 7.743], [7.878, 3.098, 5.727], [2.698, 9.103, 17.45], [4.491, 2.404, 18.381], [10.126, 7.495, 17.697], [7.318, -0.348, 18.918], [0.458, 3.452, 22.471], [0.521, 2.232, 15.566], [3.96, 3.452, 22.472], [0.459, 8.701, 22.472], [9.211, 1.043, 20.462], [4.274, -0.495, 18.823], [2.425, 0.79, 17.512], [7.46, 8.7, 22.471], [8.996, 9.146, 17.948], [5.728, 4.074, 18.158], [5.713, 7.917, 18.662], [3.961, 8.7, 22.472], [2.374, 5.967, 18.3], [5.71, 9.018, 20.652], [5.708, 1.045, 20.462], [9.211, 9.017, 20.651], [1.096, 9.469, 16.198], [7.723, 7.606, 18.664], [0.468, 3.896, 16.534], [2.209, 7.55, 22.042], [3.956, 6.26, 22.409], [2.317, 4.03, 17.376], [9.211, 2.301, 22.044], [8.9, 8.906, 15.981], [3.96, 4.885, 20.942], [7.462, 3.451, 22.472], [7.462, 6.259, 22.412], [3.961, 1.011, 22.419], [0.3, 7.625, 15.481], [2.209, 3.77, 20.653], [6.979, 2.414, 18.396], [6.196, 4.301, 16.204], [9.211, 3.765, 20.649], [5.71, 2.3, 22.045], [9.211, 7.55, 22.043], [9.058, 0.803, 17.363], [0.46, 6.259, 22.416], [3.961, -0.362, 20.946], [2.204, 6.296, 20.458], [4.016, 4.896, 18.941], [0.461, 1.01, 22.418], [2.051, 7.235, 16.867], [9.032, 5.963, 18.207], [0.509, 0.733, 16.783], [2.212, 1.048, 20.464], [6.061, 9.515, 14.535], [8.954, 2.295, 18.609], [2.21, 2.302, 22.046], [0.31, -0.555, 18.778], [3.706, 7.599, 18.625], [2.516, 2.39, 18.618], [5.711, 3.768, 20.654], [5.711, 6.294, 20.46], [5.76, 0.784, 18.228], [7.368, 4.911, 18.954], [0.494, 5.22, 18.838], [9.176, 3.925, 17.47], [7.461, -0.365, 20.944], [0.459, 4.887, 20.942], [0.503, 2.342, 18.324], [0.228, 5.559, 15.642], [7.46, 1.009, 22.414], [0.461, -0.362, 20.945], [1.656, 7.846, 14.089], [7.462, 4.885, 20.942], [9.213, 6.293, 20.46], [5.71, 7.55, 22.042], [2.211, 9.022, 20.655], [5.657, 6.257, 17.381], [5.336, 9.782, 15.792], [7.971, 6.142, 16.387], [9.782, 5.332, 13.025], [0.822, 4.031, 12.836], [5.437, 0.753, 16.248], [6.122, 6.563, 14.864], [9.496, 7.243, 14.014], [6.035, 9.012, 16.99], [3.878, 9.324, 15.882], [6.497, 5.817, 16.101], [7.68, 8.045, 14.392]]}, "run_times": ["melt and quench of 2 cells with the learned potential PET-MAD, 64 runs (156 atoms): 1,892 to 5,159 s each on 4 vCPUs (AMD EPYC, Intel Xeon).", "r²SCAN relaxation in VASP, 128 runs (156 atoms): 728 to 9,802 s each on 16 vCPUs (AMD EPYC, Intel Xeon).", "HSE06 single point in VASP, 4 runs (156 atoms): 1,035 to 1,265 s each on 16 vCPUs (AMD EPYC, Intel Xeon)."]}